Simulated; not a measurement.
{"formula": "Y2O3", "space_group": "Ia-3", "property": "point defect", "of": {"defect": "interstitial Ag"}, "method": {"name": "HSE06 supercell at one k-point, with the atoms relaxed from where r²SCAN left them after a search in PBEsol, and corrected for its size, with r²SCAN's changes of energy in a larger supercell of 160 atoms", "program": "VASP 6.6.1, with our DFT code for the band gap and the permittivities, and pydefect 0.10.1 for the correction", "known_error": "Twelve levels of V to Ni in five semiconductors, none an oxide or halide, lay 0.2 eV too near the valence band on average and up to 0.75; those tests had no larger supercell, no relaxation in the hybrid and no 4d or 5d guest. This method failed a later check on impurities of many sorts, though it would have passed without the cases in Ge. It missed 11 of 52 measured levels, and we allowed at most a fifth. With each missed one put at a band edge, it was off by 17% of the gap on average, and a guess of mid-gap by 24%. That leaves out 54 more, which it hadn't settled or hadn't been run for. Of the 33 in hosts other than Ge it missed 2, and was off by 9%, against that guess's 24%."}, "notes": ["Each charge's spin was chosen at a k-point that splits degenerate levels, and in PBEsol unless another came close there, so a higher one may be the true one. Only its likeliest places were calculated, so a lower one may have been missed. Only the nearest neighbours are listed, so longer bonds may be left out.", "The remaining notes are on the crystal's structure and ground state.", "The gap in r²SCAN is typically 20 to 30% too narrow, by our tests."], "caution": "Some of these results are doubtful; see the notes after them.", "structure": {"cell": {"a": 10.61}, "sites": [["Y", "8a", 0, 0, 0], ["Y", "24d", 0.2826, 0, 0.25], ["O", "48e", 0.0983, 0.1408, 0.6299]], "relaxed_in": "r²SCAN", "starting_structure": "a measured one from the Crystallography Open Database"}, "values": {"host_band_gap_eV": 5.65, "stable_charges": [3, 2, 1, -1], "further_charges_may_be_stable": true, "transition_levels": [{"charges": "+3/+2", "above_valence_band_eV": 0.38, "below_conduction_band_eV": 5.27}, {"charges": "+2/+1", "above_valence_band_eV": 0.83, "below_conduction_band_eV": 4.82}, {"charges": "+1/-1", "above_valence_band_eV": 4.8, "below_conduction_band_eV": 0.85}]}, "ground_state": {"method": "r²SCAN", "program": "our DFT code", "energy_above_hull_meV_per_atom": 0, "magnetic_order": "none"}, "notes_on_the_results": {"notes": ["Charges from +3 to −3 were calculated, in a supercell of 80 atoms whose images lie 10.6 Å apart. There, at one mean-value k-point, away from Γ, VASP relaxed 21 defect structures with PBEsol, and then, with r²SCAN, the best at each charge that the defect held. A relaxation stops, often at its first step in the second functional, once it is predicted to gain under 4 meV more in the first or 8 meV in the second, and that gain is counted. One that runs out of steps may have up to 50 meV left. The size correction (after Kumagai and Oba) uses a static permittivity of 12.8.", "VASP then relaxed the perfect cell and eight of the defect's structures in HSE06, on the same lattice. The perfect cell's atoms moved by up to 0.01 Å, which gained 0.01 eV, and the defect's structures were given the same moves beforehand. The valence-band top is the perfect cell's highest level, moved by r²SCAN's step from its k-point to the true top, and the gap of 5.7 eV is HSE06's by our DFT code.", "The study in r²SCAN has these doubts. At a charge of 0 the electron settles deeply on Ag, whose empty levels r²SCAN may put far too low, so that charge's energy and levels aren't settled. A charge more negative than −1 would be unusual for this defect, and isn't counted. Its last electrons may be trapped on the host's atoms beside it. Whether a charge more negative than −1 is stable isn't known, since that turns on an energy that this method can't give. The hybrid started only from its structures, so a level beside a charge of −2 isn't settled here either.", "With r²SCAN, VASP also relaxed the states that are stable or nearly so in a larger supercell, of 160 atoms whose images lie 15.0 Å apart, and corrected them likewise. That changed their energies by +0.08 eV at +3, +0.03 eV at +2, 0.00 eV at +1, −0.04 eV at 0, −0.04 eV at −1 and −0.07 eV at −2. HSE06 wasn't run in that cell, and its energies at those charges are given the same changes.", "As the Fermi level rises through the gap, the defect's charge seems to go from +3 to +2, then +1, then −1, then −2. (+3/+2) lies 0.38 eV above the valence-band top and 5.27 eV below the conduction-band bottom. (+2/+1) lies 0.83 eV above the valence-band top and 4.82 eV below the conduction-band bottom. (+1/−1) lies 4.80 eV above the valence-band top and 0.85 eV below the conduction-band bottom. It takes more than one electron at once, but there the charge 0 lies 0.06 eV higher, so near that a negative U isn't shown. (−1/−2) isn't settled, and came out 5.42 eV above the valence-band top and 0.23 eV below the conduction-band bottom.", "Counting from the valence-band top, the study from r²SCAN's energies, in the same gap, has (+3/+2) at 0.62 eV; (+2/+1) at 1.03 eV; (+1/0) at 4.39 eV; (0/−1) unsettled at 5.04 eV; (−1/−2) at 5.42 eV. That study's energy at a charge of 0 isn't plain r²SCAN's, whose self-interaction tends to spread a carrier. The trapped electron's energy is taken from its orbital, as calculated in the same structure without that carrier. Not all of that study's levels are settled.", "At a charge of +1, it has 6 O at 2.38 Å and 6 Y at 2.81 Å. At a charge of +2, with one unpaired electron and 86% of the atoms' spin on one Ag and four O, it has 6 O at 2.22 to 2.43 Å. At a charge of −1, it has 6 O at 2.61 Å and 6 Y at 2.75 Å. At a charge of +3, with two unpaired electrons and 87% of the atoms' spin on one Ag and six O, it has 6 O at 2.21 Å. At a charge of −2, with one unpaired electron, it has 6 O at 2.65 Å and 6 Y at 2.73 Å.", "The defect's own relaxation in HSE06 gained 0.02 eV at +3, 0.01 eV at +2, 0.01 eV at +1, 0.03 eV at 0, 0.01 eV at −1, 0.02 eV at −2 and 0.02 eV at −3. With self-interaction taken out, the study in r²SCAN traps an electron 1.26 eV from the conduction-band bottom, at a charge of 0. Methods can differ by half an eV or more on such a carrier, even on one structure.", "The following capture's numbers are only for information, and aren't settled, since one of its two states isn't counted as stable. At a charge of −1 the defect can capture a hole from the valence-band top, which frees 4.74 eV. The atoms then move, by 2.8 amu^½ Å in mass-weighted distance, and give 1.08 eV to phonons, so the emission peaks at 3.67 eV. Of that relaxation, 0.34 eV is the correction for the cell's size, mostly for the ions' polarisation beyond it. The motion and its forces are only those within the cell. By the forces that set off that motion, the phonons' mean energy is 58 meV, and so the Huang–Rhys factor is 18. That makes the band 0.59 eV wide at half its height in the cold, and 0.66 eV at 300 K. The two states' parabolas cross 3.1 eV up, which is the classical barrier to capture without light. Any error in HSE06's gap passes into these energies. This capture is at the level (0/−1), 4.74 eV above the valence-band top and 0.91 eV below the conduction-band bottom. That isn't among the levels above, since the state at a charge of 0 misses being stable by 0.06 eV where it comes nearest. In that state, with one unpaired electron, it has 6 O at 2.44 to 2.51 Å and 6 Y at 2.73 to 2.85 Å.", "Where Ag has a partly filled d or f shell, its levels are less sure, since its starting structures and spins come from semilocal functionals, and a hybrid too can misplace such a shell. That near the conduction-band bottom, and at so high a charge, (−1/−2) may not lie in the gap at all, given the error of the correction for the cell's size.", "In the study in r²SCAN, the last hole at a charge of +3 is bound hardly more deeply, if at all, than one that traps itself in the perfect crystal, which gains 0.51 eV with its self-interaction avoided. So it may belong or pass to the host, and that charge may not be stable. HSE06 often makes so wide a gap too narrow, by a few tenths of an eV or, in the widest, by over 2 eV, so levels may lie further from one edge or both than is given, and one just inside the true gap may be missed.", "This defect has no settled list of stable charges in r²SCAN, so the functionals aren't compared on those, or on whether it has donor or acceptor levels. Of the levels that can be compared, (+3/+2) differs most: r²SCAN and HSE06 put it 11% and 7% of the way up their gaps, and differ by 4% of the gap. Levels that aren't settled in r²SCAN are left out of this comparison, and the functionals may differ more on those. These results aren't independent: the hybrid starts from r²SCAN's structures and spins and tries no other charge, and r²SCAN takes HSE06's band edges. The defect wasn't calculated in DD-RSH-CAM.", "Across a series of dopants between the atoms in this crystal, r²SCAN and HSE06 agree on the trend of the levels that both give as values. Among 8 dopants, 32 pairs of those levels have the same charges and lie at least 5% of the gap apart in some functional, and both put 32 of these pairs in the same order. That leaves out any level that one of them doesn't settle, on which they may agree less. On whether a dopant can turn positive, negative, both or neither anywhere in the gap, they agree for 6 of the 7 whose stable charges both give. DD-RSH-CAM has too few of those levels to be compared.", "The remaining notes are on the crystal's structure and ground state.", "Only estimates put some other structures of this formula higher, so one may still be lower. They rest partly on a stored DFT result in ABINIT's r²SCAN, shifted by a fit to the scale of our DFT code's r²SCAN, and partly on structures that a learned potential relaxed, and DFT didn't."]}, "run_times": {"this_property": ["Our DFT code, r²SCAN single point (40 atoms, 3×3×3 k-mesh): 11 s on 4 vCPUs (Intel Xeon 6975P-C).", "Our DFT code, HSE06 single point with band energies (40 atoms, 2×2×2 k-mesh, bands at 2 k-points): 1.7 min on 16 vCPUs (AMD EPYC).", "Our DFT code, r²SCAN single point with band energies (40 atoms, 32 k-points, bands at 4 k-points): 79 s on 4 vCPUs (AMD EPYC 7R43).", "Our DFT code, r²SCAN DFPT Γ-point phonons, permittivity and Born charges with their ground state (40 atoms, 3×3×3 k-mesh, further k-points of its own for the field's response): 6 s on one H100 GPU.", "pydefect, finite-size charge corrections, 43 runs: 2 to 3 s each on 4 vCPUs, summing to 1.8 min.", "Its runs, timed or not, include those on the perfect crystal, and the semilocal search for the defect's structures."]}}